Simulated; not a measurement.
{"formula": "MgFeCrO4", "space_group": "P4_122", "property": "electric field gradients and quadrupole couplings", "method": {"name": "r²SCAN+U (U = 2.5 eV on Fe and 1 eV on Cr)", "program": "dft", "known_error": "In our tests on 74 crystals, none a known magnet or with a U, 83 quadrupole couplings lay typically 10% from the measured ones, but small ones can be far off, and in four salts with nearly degenerate d orbitals Fe's Mössbauer splittings were mostly 1.6 to 3 times too large."}, "notes": ["The gradients are for atoms at rest. Vzz is the tensor's principal value of largest size. A coupling is the size of eQVzz/h, for the isotope's tabulated quadrupole moment Q (Stone, IAEA, INDC(NDS)-0833, 2021). A site's number counts its element's sites in the structure's order.", "The gradients are those of the magnetic state, whose order, uneven filling of the orbitals or slight distortion can give a site a gradient or an asymmetry that the structure's symmetry forbids. Where it makes a site's atoms differ, the largest is given. An NQR line leaves out the hyperfine field of that order, which would split it.", "The remaining notes are on the crystal's structure and ground state.", "In our tests on oxides, the gap in r²SCAN with a U missed measured ones by 0.5 eV on average, and was about as often too wide as too narrow.", "r²SCAN+U can choose the wrong magnetic order, or give one to a crystal that really has none."], "values": {"sites": {"Mg": {"Vzz_1e21_V_per_m2": 0.042, "asymmetry": 0.72, "Vzz_axis": "at 45° to its shortest bond (to O)", "isotope": "25Mg", "quadrupole_coupling_size_MHz": 0.203, "highest_NQR_line_MHz": 0.056}, "Fe": {"Vzz_1e21_V_per_m2": -1.43, "asymmetry": 0.26}, "Cr": {"Vzz_1e21_V_per_m2": -0.67, "asymmetry": 0.53, "isotope": "53Cr", "quadrupole_coupling_size_MHz": 2.44, "highest_NQR_line_MHz": 1.28}, "O1": {"Vzz_1e21_V_per_m2": 0.88, "asymmetry": 0.44, "isotope": "17O", "quadrupole_coupling_size_MHz": 0.545, "highest_NQR_line_MHz": 0.158}, "O2": {"Vzz_1e21_V_per_m2": -1.09, "asymmetry": 0.54, "isotope": "17O", "quadrupole_coupling_size_MHz": 0.673, "highest_NQR_line_MHz": 0.192}}}, "structure": {"cell": {"a": 5.94, "c": 8.41}, "sites": [["Mg", "4c", 0.2519, 0.2519, 0.375], ["Fe", "4a", 0, 0.2524, 0], ["Cr", "4b", 0.5, 0.2497, 0], ["O", "8d", 0.0214, 0.2536, 0.7584], ["O", "8d", 0.2544, 0.4797, 0.9869]], "relaxed_in": "r²SCAN+U (U = 2.5 eV on Fe and 1 eV on Cr)", "starting_structure": "a calculated one from the Open Quantum Materials Database"}, "ground_state": {"method": "r²SCAN+U", "program": "dft", "energy_above_hull_meV_per_atom": 18, "magnetic_order": "ferrimagnetic"}, "run_times": {"this_property": ["r²SCAN+U single point with electric field gradients (28 atoms, 150 k-points, spin-polarised): 51 s on 16 vCPUs (AMD EPYC)."]}}